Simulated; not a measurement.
{"formula": "Ca3Cu2O4Br2", "space_group": "I4/mmm", "property": "magnetic ordering temperature, exchange couplings and magnons", "method": {"name": "r²SCAN linear response, with a classical Monte Carlo", "program": "The DFT code and UppASD 6.0.2"}, "notes": ["The spins are turned slightly, with all the electrons free to relax, and the energy is mapped on E = −Σ J e·e over pairs of unit vectors, so a positive J favours parallel spins.", "The response leaves out the U with which the crystal was relaxed.", "The Curie–Weiss temperature is much rougher than an ordering temperature, and can have the wrong sign where couplings compete.", "A coupling's neighbours are the number of such pairs that an atom of its first site has, on average.", "With the same couplings, quantum spins S would have mean-field and Curie–Weiss temperatures (S + 1)/S times as large as these classical ones.", "The remaining notes are on the crystal's structure and ground state.", "In our tests on ten oxides and oxychlorides of divalent Cu, the gap in r²SCAN with a U missed measured ones by 0.4 eV on average, and was from 1.0 too narrow to 0.4 too wide.", "r²SCAN+U+rVV10 can choose the wrong magnetic order, or give one to a crystal that really has none."], "caution": "Some of these results are doubtful; see the notes after them.", "structure": {"cell": {"a": 3.849, "c": 23.355}, "sites": [["Ca", "2a", 0, 0, 0], ["Ca", "4e", 0, 0, 0.1326], ["Cu", "4e", 0, 0, 0.4338], ["O", "8g", 0, 0.5, 0.0676], ["Br", "4e", 0, 0, 0.3077]], "relaxed_in": "r²SCAN+U+rVV10 (U = 3 eV on Cu)", "starting_structure": "a calculated one from the Materials Project"}, "values": {"neel_temperature_K": 275, "mean_field_temperature_K": 462, "curie_weiss_temperature_K": -326, "model_keeps_the_order": true, "magnon_bandwidth_meV": 539, "fastest_magnon_speed_km_per_s": 170, "mean_spins_with_what_they_induce_μB": {"Cu": 0.61}, "chief_couplings": [{"pair": "Cu–Cu", "distance_Å": 3.09, "neighbours": 1, "spins": "opposed", "J_meV": -1.7}, {"pair": "Cu–Cu", "distance_Å": 3.85, "neighbours": 4, "spins": "opposed", "J_meV": -21.9}, {"pair": "Cu–Cu", "distance_Å": 4.94, "neighbours": 4, "spins": "parallel", "J_meV": 0.35}, {"pair": "Cu–Cu", "distance_Å": 5.44, "neighbours": 4, "spins": "parallel", "J_meV": 7.7}, {"pair": "Cu–Cu", "distance_Å": 7.7, "neighbours": 4, "spins": "parallel", "J_meV": -4.4}, {"pair": "Cu–Cu", "distance_Å": 8.61, "neighbours": 8, "spins": "opposed", "J_meV": -1.6}, {"pair": "Cu–Cu", "distance_Å": 10.89, "neighbours": 4, "spins": "parallel", "J_meV": 1.5}]}, "ground_state": {"method": "r²SCAN+U+rVV10", "program": "dft", "energy_above_hull_meV_per_atom": 0, "magnetic_order": "antiferromagnetic"}, "notes_on_the_results": {"notes": ["In this calculation it is an insulator.", "All of one atom's couplings add up to: Cu +119 meV. In such a sum each counts as positive where it favours this order. The model fades them out between 7 and 14 Å, and each sum is of the faded ones, though the chief couplings are given whole. In the model, parallel spins lie 102 meV per spin above this order, with the structure held.", "In the model this order is stable against every small turn, so no spiral, canting or other order lies lower.", "In one direction its order has next to no stiffness, since its layers or chains are hardly coupled or since couplings cancel, and a lone layer or chain of such spins never quite orders. So the Monte Carlo's figure is only an estimate: the temperature at which the order spreads across the finite sample that was simulated, or across one of its layers. Whether and where the real crystal orders would depend on its anisotropy and on quantum fluctuations, which are left out.", "The magnons are from linear spin-wave theory without anisotropy. The long waves' speed in the slowest direction couldn't be settled.", "The response is on a k-mesh of 100 points, with a smearing of 0.05 eV.", "On Cu, r²SCAN's magnons are probably too high, as Sr₂CuO₂Cl₂'s are by nearly half."]}, "run_times": {"this_property": ["r²SCAN single point (22 atoms, 48 k-points, spin-polarised, light settings): 50 s on 4 vCPUs (AMD EPYC).", "r²SCAN single point with exchange couplings (22 atoms, 100 k-points, spin-polarised): 3.2 min on 16 vCPUs (Intel Xeon).", "UppASD, classical Heisenberg Monte Carlo temperature scan with the model's ground state and spin waves (4 spins and 258 couplings per cell, supercells of some thousands of spins): 4.3 min on 2 vCPUs (AMD EPYC).", "Together these used 63 vCPU-minutes."]}}